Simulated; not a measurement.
{"material": "GaN with Zn on 8.33% of the cation sites and Zr on 8.33% of the cation sites, as a (0001) film at -2% biaxial strain", "series": ["GaN with 4 X on cation sites and 4 Zr on cation sites, in a cell of 48 formula units, as a film at -2% strain: the element X changes", "GaN with 4 Zn on cation sites and 4 X on cation sites, in a cell of 48 formula units, as a film at -2% strain: the element X changes", "GaN with 4 Zn on cation sites and 4 Zr on cation sites, in a cell of 48 formula units, as a film: the strain changes", "GaN with n Zn on cation sites and n Zr on cation sites, in a cell of 48 formula units, as a film at -2% strain: the number n changes"], "method": "Plane-wave PAW DFT in our DFT code, with static nuclei, in a neutral periodic cell of 48 formula units, Ga40Zn4Zr4N48. Structures were searched with the learned potential PET-MAD, which also proposed the steps, and relaxed on r²SCAN+rVV10's forces at the k-point (¼, ¼, ¼). Values in r²SCAN, PBEsol and LDA are each relaxed again in that functional, on its own lattice, and HSE06's are single points on the r²SCAN+rVV10 structures. Energies, gaps and charges are taken on four k-points that include Γ, after a search for lower electronic states, which also tries spin in the main method, and in the others if the gap is narrow. A gap is between the last filled and the first empty level there, a defect's included. The smooth cutoff is centred at 570 eV, or 510 eV in HSE06. The film is a bulk cell with no surfaces, whose plane is held at this strain from the same composition's stress-free wurtzite phase (positive is tensile). Its height is free. The cations are in one fixed quasi-random arrangement. Coordinations are Hoppe's effective ones, with their weighted bond lengths. The layered structure is the wurtzite's own cell, relaxed with each column's mean buckling held at zero, so it needn't be a minimum. Two cells' levels are lined up by the mean electrostatic potential at their N atoms. There is no vibrational, surface or interface energy.", "known_errors": ["The checks against measurements give mean differences, for r²SCAN+rVV10 unless another method is named. Our marks were set beforehand. A value's is in brackets, and changes between compositions or stresses have to be within 50% of their size, with 80% going the right way.", "The lattice constant a, against AlScN and GaScN films: 0.8% off on 13 values (mark 1%); the changes are 31% off; 9 of 9 go the right way. This met our marks.", "The ratio c/a, against AlScN, AlBN, GaScN and ZnMgO films: 0.9% off on 20 values (mark 1.5%); the changes are 33% off; 12 of 12 go the right way. This met our marks.", "The HSE06 gap, against AlScN, AlBN, AlYN and ZnMgO films: 12% off on 13 values (mark 10%); the changes are 39% off; 7 of 8 go the right way. This missed our marks.", "The dopant's share past which rock salt is lower than wurtzite, against where it first appears in films: 33% off on 4 values (mark 25%). This missed our marks. It's 49% against 35 to 40% in AlScN, 37% against 58% in ZnMgO, and 19% against 30% in AlCrN.", "Other dopants weren't checked, nor the effects of vacancies or strain.", "VASP's r²SCAN+rVV10 differs by 1% on 7 energies (of 339 meV per formula unit on average).", "In undoped crystals, on 33 energies (of 350 meV per formula unit on average), the differences from the RPA are 3% for r²SCAN+rVV10, 5% for r²SCAN, 9% for PBEsol, 6% for LDA and 4% for HSE06.", "A doped cell's stress-free phases are searched twice, the second time harder. So a lower form may remain.", "Another quasi-random arrangement of the dopants changed 36 energies between phases by 5% on average, and 27 meV per formula unit at most."], "energy_over_the_wurtzite_phase_meV_per_formula_unit": {"layered hexagonal (held flat)": {"r²SCAN+rVV10": 551.0, "r²SCAN": 536.4, "PBEsol": 522.2, "LDA": 551.8, "HSE06": 545.7, "methods_agree_on_the_sign": "yes"}}, "lowest_of_these": {"r²SCAN+rVV10": "wurtzite", "r²SCAN": "wurtzite", "PBEsol": "wurtzite", "LDA": "wurtzite", "HSE06": "wurtzite"}, "changes": {"from": "GaN with Zn on 8.33% of the cation sites and Zr on 8.33% of the cation sites, as a (0001) film at 0% biaxial strain", "the layered hexagonal (held flat) phase's energy over the wurtzite phase's, in meV per formula unit": {"r²SCAN+rVV10": 104.7, "r²SCAN": 95.1, "PBEsol": 99.1, "LDA": 107.0, "HSE06": 98.3, "methods_agree_on_the_sign": "yes"}, "the wurtzite phase's gap, in eV": {"r²SCAN+rVV10": 0.01, "r²SCAN": 0.01, "PBEsol": 0.0, "LDA": 0.0, "HSE06": 0.03, "methods_agree_on_the_sign": "too close to tell"}, "the wurtzite phase's last filled and first empty levels, in eV": {"HSE06": [0.09, 0.11]}}, "phases": {"wurtzite": {"search": "PET-MAD relaxed 17 starts, of which 17 kept this phase, and r²SCAN+rVV10 refined 1.", "r²SCAN+rVV10": {"a_A": 3.159, "c_A": 5.261, "c_over_a": 1.665, "mean_u": 0.3735, "least_and_most_buckling_of_a_column_A": [0.54, 0.71], "volume_per_cation_site_A3": 22.74, "by_element": {"Ga": {"coordination": 4.0, "bond_A": 1.931, "bader_charge_e": 1.67}, "Zn": {"coordination": 4.0, "bond_A": 2.01, "bader_charge_e": 1.12}, "Zr": {"coordination": 4.0, "bond_A": 2.043, "bader_charge_e": 2.28}, "N": {"coordination": 4.0, "bond_A": 1.945, "bader_charge_e": -1.67}}, "mean_stress_in_the_plane_GPa": -8.4}, "r²SCAN": {"a_A": 3.166, "c_A": 5.271}, "PBEsol": {"a_A": 3.162, "c_A": 5.27}, "LDA": {"a_A": 3.133, "c_A": 5.225}, "gap_eV": {"r²SCAN+rVV10": 2.06, "r²SCAN": 2.07, "PBEsol": 1.61, "LDA": 1.8, "HSE06": 2.95}}, "layered hexagonal (held flat)": {"r²SCAN+rVV10": {"a_A": 3.159, "c_A": 5.248, "c_over_a": 1.661, "mean_u": 0.5, "least_and_most_buckling_of_a_column_A": [0.0, 0.0], "volume_per_cation_site_A3": 22.68, "by_element": {"Ga": {"coordination": 3.1, "bond_A": 1.828, "bader_charge_e": 1.68}, "Zn": {"coordination": 3.0, "bond_A": 1.879, "bader_charge_e": 1.1}, "Zr": {"coordination": 3.8, "bond_A": 2.01, "bader_charge_e": 2.32}, "N": {"coordination": 3.1, "bond_A": 1.843, "bader_charge_e": -1.69}}, "mean_stress_in_the_plane_GPa": -27.4}, "r²SCAN": {"a_A": 3.166, "c_A": 5.339}, "PBEsol": {"a_A": 3.162, "c_A": 5.295}, "LDA": {"a_A": 3.133, "c_A": 5.226}, "gap_eV": {"r²SCAN+rVV10": 2.03, "r²SCAN": 2.02, "PBEsol": 1.57, "LDA": 1.75, "HSE06": 2.84}, "last_filled_and_first_empty_levels'_shifts_from_the_wurtzite_phase_eV": {"HSE06": [0.07, -0.04]}}}, "r²SCAN+rVV10_structure_of_the_wurtzite_phase": {"cell_A": [[9.477, 0.0, 0.0], [0.0, 10.943, 0.0], [0.0, 0.0, 10.523]], "fractional_positions": {"Ga": "0.9983 0.9996 0.9972; 0.1665 0.2469 0.9983; 0.0021 0.1621 0.2508; 0.1662 0.4091 0.2496; 0.0007 0.9989 0.5011; 0.1661 0.2434 0.5019; 0.0003 0.1652 0.7494; 0.1654 0.4134 0.7530; 0.0032 0.5018 0.9946; 0.1620 0.7545 0.9926; 0.0007 0.6717 0.2536; 0.1645 0.9245 0.2516; 0.9987 0.5008 0.5076; 0.1632 0.7584 0.5049; 0.0015 0.6680 0.7486; 0.1674 0.9186 0.7489; 0.3343 0.0002 0.9966; 0.5016 0.2472 0.9977; 0.3326 0.1664 0.2504; 0.5000 0.4050 0.2492; 0.5020 0.2419 0.5021; 0.3348 0.1650 0.7491; 0.3335 0.4948 0.9955; 0.4995 0.7553 0.9876; 0.4994 0.9287 0.2532; 0.5008 0.7591 0.5093; 0.4986 0.9195 0.7494; 0.8316 0.2448 0.9924; 0.6657 0.1599 0.2510; 0.6675 0.9986 0.5010; 0.8336 0.2452 0.5061; 0.6643 0.1656 0.7498; 0.8327 0.4159 0.7522; 0.6631 0.4990 0.9895; 0.8359 0.7538 0.9920; 0.8355 0.9231 0.2513; 0.6707 0.4981 0.5115; 0.8362 0.7526 0.5067; 0.6663 0.6679 0.7490; 0.8337 0.9183 0.7503", "Zn": "0.3329 0.0018 0.5023; 0.5006 0.4121 0.7538; 0.3319 0.6693 0.7577; 0.6668 0.9998 0.9991", "Zr": "0.3270 0.6700 0.2356; 0.3355 0.4979 0.5053; 0.8366 0.4119 0.2484; 0.6681 0.6746 0.2513", "N": "0.9995 0.0016 0.1839; 0.1639 0.2473 0.1848; 0.9984 0.1656 0.4359; 0.1566 0.4125 0.4345; 0.9994 0.0012 0.6852; 0.1658 0.2488 0.6866; 0.0005 0.1661 0.9349; 0.1653 0.4138 0.9383; 0.0099 0.5065 0.1834; 0.1529 0.7605 0.1811; 0.9996 0.6650 0.4379; 0.1607 0.9167 0.4326; 0.0001 0.4994 0.6905; 0.1615 0.7537 0.6861; 0.9999 0.6658 0.9343; 0.1656 0.9191 0.9358; 0.3314 0.0017 0.1848; 0.5024 0.2437 0.1855; 0.3329 0.1745 0.4320; 0.5141 0.4115 0.4337; 0.3319 0.0002 0.6915; 0.4998 0.2434 0.6830; 0.3328 0.1675 0.9368; 0.4987 0.4145 0.9445; 0.3338 0.4872 0.1896; 0.5003 0.7637 0.1784; 0.3336 0.6762 0.4342; 0.5058 0.9159 0.4344; 0.3266 0.4978 0.6928; 0.5037 0.7527 0.6893; 0.3303 0.6648 0.9569; 0.4950 0.9171 0.9325; 0.6685 0.9982 0.1912; 0.8339 0.2396 0.1815; 0.6703 0.1653 0.4362; 0.8351 0.4150 0.4444; 0.6685 0.9997 0.6853; 0.8339 0.2500 0.6890; 0.6659 0.1709 0.9322; 0.8351 0.4168 0.9414; 0.6596 0.4990 0.1817; 0.8426 0.7560 0.1814; 0.6674 0.6654 0.4466; 0.8346 0.9150 0.4368; 0.6718 0.5022 0.6912; 0.8345 0.7507 0.6888; 0.6675 0.6674 0.9383; 0.8388 0.9154 0.9327"}}, "run_times": ["one phase's search with PET-MAD, and its r²SCAN+rVV10 relaxations in our DFT code (96 atoms): 164 s on 4 vCPUs (AMD EPYC).", "one phase's search with PET-MAD, and its r²SCAN+rVV10 relaxations in our DFT code (96 atoms): 124 s on 8 vCPUs (AMD EPYC).", "one phase's r²SCAN+rVV10 relaxations in our DFT code as a clamped film, with starts and steps from PET-MAD (96 atoms): 155 s on 8 vCPUs (Intel Xeon).", "one route's r²SCAN+rVV10 relaxations and elastic bands in our DFT code, with starts and steps from PET-MAD (96 atoms): 1,237 s on 8 vCPUs (AMD EPYC 9755).", "r²SCAN+rVV10 single points in our DFT code, with a search for lower electronic states and Bader charges (96 atoms): 594 s on 8 vCPUs (AMD EPYC 9755).", "the phases, bands and saddle relaxed again in r²SCAN, in our DFT code, with steps from PET-MAD (96 atoms): 865 s on 8 vCPUs (AMD EPYC 9755).", "r²SCAN single points in our DFT code, with a search for lower electronic states (96 atoms): 308 s on 8 vCPUs (AMD EPYC 9755).", "the phases, bands and saddle relaxed again in PBEsol, in our DFT code, with steps from PET-MAD (96 atoms): 481 s on 8 vCPUs (AMD EPYC 9755).", "PBEsol single points in our DFT code, with a search for lower electronic states (96 atoms): 77 s on 8 vCPUs (AMD EPYC 9755).", "the phases, bands and saddle relaxed again in LDA, in our DFT code, with steps from PET-MAD (96 atoms): 653 s on 8 vCPUs (AMD EPYC 9755).", "LDA single points in our DFT code, with a search for lower electronic states (96 atoms): 75 s on 8 vCPUs (AMD EPYC 9755).", "HSE06 single points in our DFT code, with a search for lower electronic states (96 atoms): 36 s on one H100."]}